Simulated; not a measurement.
{"formula": "FeNi3Al", "space_group": "C2/m", "property": "electric field gradients and quadrupole couplings", "method": {"name": "r²SCAN", "program": "our DFT code", "known_error": "In our tests on 74 crystals, none a known magnet or with a U, 83 quadrupole couplings lay typically 10% from the measured ones, but small ones can be far off, and in four salts with nearly degenerate d orbitals Fe's Mössbauer splittings were mostly 1.6 to 3 times too large."}, "notes": ["The gradients are for atoms at rest. Vzz is the tensor's principal value of largest size. A coupling is the size of eQVzz/h, for the isotope's tabulated quadrupole moment Q (Stone, IAEA, INDC(NDS)-0833, 2021). A site's number counts its element's sites in the structure's order.", "The gradients are those of the magnetic state, whose order, uneven filling of the orbitals or slight distortion can give a site a gradient or an asymmetry that the structure's symmetry forbids. Where it makes a site's atoms differ, the largest is given. An NQR line leaves out the hyperfine field of that order, which would split it.", "The remaining notes are on the crystal's structure and ground state.", "r²SCAN puts the magnetic metals Cr, Fe and Co too low in energy beside many of their compounds, so one that has been made can seem unstable, most of all where that element is among its competing phases.", "r²SCAN can give a metal moments that are too large, or that the real one lacks, and can choose the wrong order."], "caution": "Some of these results are doubtful; see the notes after them.", "values": {"sites": {"Fe": {"Vzz_1e21_V_per_m2": 2.99, "asymmetry": 0.61}, "Ni1": {"Vzz_1e21_V_per_m2": -0.85, "asymmetry": 0.53, "isotope": "61Ni", "quadrupole_coupling_size_MHz": 3.31, "highest_NQR_line_MHz": 1.73}, "Ni2": {"Vzz_1e21_V_per_m2": -1.43, "asymmetry": 0.79, "isotope": "61Ni", "quadrupole_coupling_size_MHz": 5.61, "highest_NQR_line_MHz": 3.08}, "Ni3": {"Vzz_1e21_V_per_m2": 1.92, "asymmetry": 0.23, "isotope": "61Ni", "quadrupole_coupling_size_MHz": 7.52, "highest_NQR_line_MHz": 3.79}, "Al": {"Vzz_1e21_V_per_m2": 0.04, "asymmetry": 0.17, "Vzz_axis": "towards a neighbouring Ni", "isotope": "27Al", "quadrupole_coupling_size_MHz": 0.156, "highest_NQR_line_MHz": 0.047}}}, "structure": {"cell": {"a": 13.257, "b": 3.411, "c": 5.116, "beta": 103}, "sites": [["Fe", "4i", 0.1999, 0, 0.3352], ["Ni", "4i", 0.0005, 0, 0.2479], ["Ni", "4i", 0.2028, 0, 0.8514], ["Ni", "4i", 0.4016, 0, 0.9443], ["Al", "4i", 0.3991, 0, 0.4364]], "relaxed_in": "r²SCAN", "starting_structure": "a calculated one from the Alexandria database"}, "ground_state": {"method": "r²SCAN", "program": "our DFT code", "energy_above_hull_meV_per_atom": 112, "magnetic_order": "ferromagnetic"}, "notes_on_the_results": {"notes": ["By Löwdin's projections, Al's p orbital along the axis of Vzz holds 0.93 electrons, and the two across it 0.89 each on average. These counts move charge from anions to cations, so they compare only between sites with like neighbours, and to about 0.03 electron. In our tests an imbalance of under 0.2 electron followed the gradient poorly.", "The gradient at Ni1, Ni2 and Ni3 is less sure than the known error says. In our repeats of gradients over 0.3 × 10²¹ V/m² that passed our other checks, our DFT code's and VASP's sizes differed by over a quarter at 17 of 48 sites of Ni and 12 of 44 of Ir, against 4% of all others.", "At Fe, Ni1, Ni2 and Ni3, a coarser mesh of k-points may change the gradient by up to a quarter, or by 0.04 × 10²¹ V/m² where it is small."]}, "run_times": {"this_property": ["Our DFT code, r²SCAN single point with electric field gradients, 2 runs (10 atoms, spin-polarised): 1.7 min (1,760 k-points) and 3.8 min (3,888 k-points) on 16 vCPUs (AMD EPYC).", "Our DFT code, r²SCAN single point (10 atoms, 864 k-points, spin-polarised): 60 s on 16 vCPUs (AMD EPYC).", "Together these used 1.7 vCPU-hours."]}}